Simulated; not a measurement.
{"formula": "PdSeO3", "space_group": "P2_1/m", "property": "core-level shift in X-ray photoemission", "of": {"line": "O 1s", "reference": "IrO₂, in space group 136"}, "method": {"name": "r²SCAN without spin–orbit coupling, with a core electron taken out of one atom in a supercell of 40 atoms, and the valence electrons relaxed (ΔSCF). Our own script subtracts the reference crystal's result", "program": "VASP 6.6.1, with our DFT code and pydefect 0.10.1 for a charged supercell's images", "known_error": "In our tests on 16 lines of oxides with a gap, 11 shifts were 0.4 to 1.5 eV above the measured ones, by 1.1 on average, and the others, which were Ti's and those of the narrow-gap Bi₂O₂Se, were up to 0.8 below them."}, "notes": ["The hole leaves the supercell charged. The screening part includes a correction of +0.52 eV for its periodic images, with the electrons' permittivity of 3.9 to 5.6 that our DFT code gives in r²SCAN.", "Counted from the valence band's top, as the known error's measurements of such crystals are too, a shift tells as much of that top as of the atom's charge. Counted from the Fermi level, as most spectra are, the line would lie higher by up to that top's real distance from the conduction band. The top is r²SCAN's, whose error differs between kinds of state, so a small shift between two crystals with unlike tops may be the functional's.", "The sites of O are numbered as the structure lists them, and a value without a site is the mean over its atoms.", "A positive shift is a higher binding energy than the reference's. The initial-state part is from the level's depth in the ground state, and the screening part is positive where the hole is screened less well than in the reference. Satellites, vibrations and surfaces are left out.", "The level's depth is from the crystal's own cell, and the screening part from two runs of the supercell with the same settings, with the hole and without. There the hole's atom is a species of its own, and the others may have softer PAW files.", "The reference was calculated at its measured structure.", "The remaining notes are on the crystal's structure and ground state.", "In our tests on compounds of Rh, Ir, Pd, Pt or Au with oxygen or a halogen, the gap in r²SCAN+rVV10 was typically 30 to 50% narrower than HSE06's, which may itself be too wide."], "structure": {"cell": {"a": 3.87, "b": 6.385, "c": 6.112, "beta": 96.4}, "sites": [["Pd", "2a", 0, 0, 0], ["Se", "2e", 0.4376, 0.25, 0.6696], ["O", "2e", 0.2926, 0.25, 0.9411], ["O", "4f", 0.2966, 0.5395, 0.2901]], "relaxed_in": "r²SCAN+rVV10", "starting_structure": "a measured one from the Crystallography Open Database"}, "values": {"binding_energy_from_the_valence_band_top_eV": 530.29, "binding_energy_shift_eV": 0.29, "initial_state_part_eV": -0.86, "screening_part_eV": 1.15, "binding_energy_from_the_valence_band_top_by_site_eV": {"O1": 530.56, "O2": 530.15}, "binding_energy_shift_by_site_eV": {"O1": 0.56, "O2": 0.15}, "initial_state_part_by_site_eV": {"O1": -0.36, "O2": -1.11}, "screening_part_by_site_eV": {"O1": 0.92, "O2": 1.26}, "counted_from": "the valence band's top", "reference_counted_from": "the Fermi level"}, "ground_state": {"method": "r²SCAN+rVV10", "program": "our DFT code", "energy_above_hull_meV_per_atom": 5, "magnetic_order": "none"}, "run_times": {"this_property": ["Our DFT code, r²SCAN DFPT permittivity and Born charges with their ground state (10 atoms, 144 k-points, further k-points of its own for the field's response): 20 s on 16 vCPUs (AMD EPYC).", "pydefect, image-charge correction: 1 s on 4 vCPUs (AMD EPYC).", "Its runs, timed or not, include those on its reference."]}}